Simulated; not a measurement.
{"formula": "NiAu2(CN)8·8H2O", "space_group": "P-1", "property": "Mössbauer parameters", "of": {"nucleus": "197Au"}, "method": {"name": "r²SCAN+rVV10", "program": "dft", "known_error": "Those of linear gold(I) were 11 to 38% too small, and those of square-planar gold(III) up to 1.9 mm/s off, most of all where the measured one is near zero. These runs use the DFT code's usual PAW data, as the ground state did."}, "notes": ["The hyperfine field rests on the calculated magnetic order, leaves out its orbital and dipolar parts, which can be as large, and isn't given as a value. It has hardly been tested at this nucleus, and may be several times off.", "Spin–orbit coupling is left out, which can move the gradients at and beside Au. In our tests it moved some heavy elements' by next to nothing, and Bi's in Bi₂Se₃ by over half.", "The gradients are those of the magnetic state, whose order, uneven filling of the orbitals or slight distortion can give a site a gradient or an asymmetry that the structure's symmetry forbids.", "The line was fitted to shifts from −1.47 to +2.45 mm/s, so one outside that range may be further off.", "The remaining notes are on the crystal's structure and ground state.", "Without a U, the gap in r²SCAN+rVV10 of a compound with moments on an open d shell can be several times too narrow.", "r²SCAN+rVV10 can choose the wrong magnetic order, or give one to a crystal that really has none."], "caution": "The crystal's structure or ground state is in some doubt; see the notes after the results.", "values": {"sites": {"Au1": {"isomer_shift_mm_per_s": null, "quadrupole_splitting_mm_per_s": 6.08, "Vzz_1e21_V_per_m2": 57.3, "asymmetry": 0.07, "Vzz_axis": "at 90° to its shortest bond (to C)", "contact_hyperfine_field_T": null}, "Au2": {"isomer_shift_mm_per_s": null, "quadrupole_splitting_mm_per_s": 6.47, "Vzz_1e21_V_per_m2": 60.9, "asymmetry": 0.06, "Vzz_axis": "at 90° to its shortest bond (to C)", "contact_hyperfine_field_T": null}}}, "structure": {"cell": {"a": 6.369, "b": 8.306, "c": 10.042, "alpha": 93.4, "beta": 105.9, "gamma": 99.17}, "sites": [["Ni", "1a", 0, 0, 0], ["Au", "1f", 0.5, 0, 0.5], ["Au", "1g", 0, 0.5, 0.5], ["C", "2i", -0.0103, 0.5755, 0.3144], ["C", "2i", 0.0995, 0.7302, 0.5902], ["C", "2i", 0.3162, 0.0037, 0.3047], ["C", "2i", 0.4516, 0.224, 0.5504], ["O", "2i", 0.0144, 0.2491, 0.0331], ["O", "2i", 0.2611, 0.0282, 0.9162], ["O", "2i", 0.3971, 0.445, 0.1645], ["O", "2i", 0.4156, 0.703, 1.0024], ["N", "2i", 0.0216, 0.3827, 0.7944], ["N", "2i", 0.1555, 0.8637, 0.6429], ["N", "2i", 0.2115, 0.0056, 0.1915], ["N", "2i", 0.4265, 0.3544, 0.5809], ["H", "2i", 0.0173, 0.2975, 0.9458], ["H", "2i", 0.1475, 0.3135, 0.1025], ["H", "2i", 0.2271, 0.9957, 0.8168], ["H", "2i", 0.2681, 0.7323, 0.9741], ["H", "2i", 0.3803, 0.126, 0.9416], ["H", "2i", 0.4042, 0.6173, 0.0649], ["H", "2i", 0.4716, 0.4919, 0.2602], ["H", "2i", 0.4982, 0.3896, 0.1272]], "relaxed_in": "r²SCAN+rVV10", "starting_structure": "a calculated one from the Materials Cloud three-dimensional crystals database, as copied in the data set Massive Atomic Diversity"}, "ground_state": {"method": "r²SCAN+rVV10", "program": "dft", "energy_above_hull_meV_per_atom": 294, "magnetic_order": "ferromagnetic", "kind_of_order_is_decided_in_this_method": false}, "notes_on_the_results": {"notes": ["The parameters are for atoms at rest. Velocities are for the γ ray of 77.3 keV. The splitting has the sign of eQVzz, for the ground level's tabulated quadrupole moment Q of +547 mb (Stone, IAEA, INDC(NDS)-0833, 2021). A site's number counts its element's sites in the structure's order.", "At Au1 the isomer shift comes out as +3.85 mm/s.", "At Au1 the calculation gives a contact hyperfine field of +4.6 T, counted as positive along the crystal's net spin moment.", "At Au2 the isomer shift comes out as +3.94 mm/s.", "At Au2 the calculation gives a contact hyperfine field of +0.1 T, counted as positive along the crystal's net spin moment.", "By Löwdin's projections in the DFT code, Au1's d orbitals hold 9.07 electrons, and dxy + dx²−y² − (dxz + dyz)/2 − dz² is −0.60, with z along the axis of Vzz; Au2's d orbitals hold 9.07 electrons, and dxy + dx²−y² − (dxz + dyz)/2 − dz² is −0.60, with z along the axis of Vzz. These counts move charge from anions to cations, so they compare only between sites with like neighbours, and to about 0.03 electron. A positive imbalance makes Vzz more positive, but uneven p orbitals, which aren't counted, often outweigh it.", "The isomer shift is against a source in Pt, from the density at the nucleus by a straight line that is fitted to the measured shifts of 12 sites. It misses those by nearly a fifth of their range, so the shift isn't given as a value.", "The remaining notes are on the crystal's structure and ground state.", "The magnetic order is undecided, since the lowest states are too close to rank with confidence.", "The gap depends on the order: in r²SCAN+rVV10 and on the same k-points, another state, with opposed spins and no net moment, has a gap that is 0.05 eV wider."]}, "run_times": {"this_property": ["r²SCAN+rVV10 single point with electric field gradients (43 atoms, 96 k-points, spin-polarised): 57 s on 16 vCPUs (Intel Xeon).", "r²SCAN+rVV10 single point (43 atoms, 96 k-points, spin-polarised): 55 s on 16 vCPUs (AMD EPYC).", "Together these used 30 vCPU-minutes."]}}